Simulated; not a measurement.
{"material": "AlN/GaN on Al₀.₅Ga₀.₅N(0001)", "family": "junctions of wurtzite nitrides and oxides", "design": {"substrate": "Al0.5Ga0.5N", "face": "0001", "first": "AlN", "second": "GaN"}, "junction": "AlN/GaN on Al₀.₅Ga₀.₅N(0001)", "substrate": "Al0.5Ga0.5N", "face": "0001", "method": "VASP. Each layer is strained to the substrate's lattice and relaxed in r²SCAN+rVV10. Its band edges are HSE06's, plus the shift that spin–orbit coupling gives the valence edge in r²SCAN. A superlattice of the two, relaxed in r²SCAN, lines them up. An alloy's conduction edge is the centre of its lowest unfolded valley.", "check_against_measurements": {"summary": "Against ten measured wurtzite junctions, all with GaN or ZnO as one side, changes in the barrier for holes were worse than predicting none. That comes from ScAlN on GaN, which missed a second-hand value (Jin et al., 2020, as quoted by Lonergan et al., 2026) by 0.79 eV. Our DFT code gives the same barrier within 0.01, and the cause is unchecked. Scandium was left out of these rules after that was seen. The other nine missed by 0.07 on average, where their measured barriers average only 0.11 and none is over 0.25, so they miss the bar too. Of four barriers for electrons, two came out at about half the measured value, and one at over twice it. Larger barriers are unchecked, and the gaps weren't scored.", "properties": {"barrier for electrons": {"bar": "missed, with only four measured junctions against the six needed, which were 0.18 eV off on barriers that average 0.33", "least_change_taken_as_resolved": "0.35 eV"}, "barrier for holes": {"bar": "missed, with an error in a change of 0.25 eV, or 0.09 without one junction with scandium, where predicting no change has 0.17 and the bar is half of that", "least_change_taken_as_resolved": "0.35 eV"}}, "failed": {"barrier for holes, counting one junction with scandium, which was then left out of the family": "an error in a change of 0.25 eV, against a bar of 0.09 and 0.17 for predicting no change"}}, "limits": "The atoms are at rest and the interfaces abrupt. Each layer is taken as coherent and uniform, whether or not it could be grown so. This method's gaps are mostly too small, by up to about 0.3 eV in cubic III–V compounds, 0.5 in cubic II–VI ones and 0.9 in ZnO, so it can close a narrow gap that is really open. On this polar face the layers' polarisation gives them fields. The barriers are the steps at the interfaces, without those.", "definition": "A barrier is the step in energy that a carrier meets in passing from the first layer into the second, as the mean of the superlattice's two interfaces. For electrons it is the second layer's conduction edge less the first's, and for holes the first layer's valence edge less the second's.", "barriers_eV": {"HSE06": {"electrons": -1.377, "holes": -0.689}, "HSE06 with spin–orbit coupling": {"electrons": -1.377, "holes": -0.691}}, "alignment_as_calculated": "of type I, with both carriers in the second layer", "fields_along_0001_in_the_superlattices_layers_MV_per_cm": [6.2, -5.4], "first_layer": {"material": "AlN", "cell": "four atoms", "unstrained_a_by_Vegards_law_A": 3.102, "mean_strain_in_plane_percent": 1.29, "strain_along_growth_axis_percent": -0.75, "mean_tensile_stress_in_plane_GPa": 6.1, "mean_bond_lengths_A": {"Al–N": 1.9}, "band_gap_eV": {"HSE06": 5.356, "HSE06 with spin–orbit coupling": 5.356}, "HSE06_valleys_above_conduction_edge_eV": {"Γ": [-0.0], "U": [0.86, 0.86, 0.86], "K": [0.98], "M": [1.56, 1.56, 1.56]}, "r2SCAN_splitting_of_top_two_valence_bands_eV": 0.385, "structure_before_relaxing": {"cell_A": [[3.142, 0.0, 0.0], [-1.571, 2.721, 0.0], [0.0, 0.0, 4.932]], "symbols": ["Al", "N", "Al", "N"], "positions_A": [[-0.0, 1.814, 1.233], [-0.0, 1.814, 3.082], [1.571, 0.907, 3.699], [1.571, 0.907, 0.616]]}, "structure_after_relaxing": {"cell_A": [[3.142, 0.0, 0.0], [-1.571, 2.721, 0.0], [0.0, 0.0, 4.933]], "symbols": ["Al", "N", "Al", "N"], "positions_A": [[0.0, 1.814, 1.208], [-0.0, 1.814, 3.108], [1.571, 0.907, 3.674], [1.571, 0.907, 0.642]]}}, "second_layer": {"material": "GaN", "cell": "four atoms", "unstrained_a_by_Vegards_law_A": 3.182, "mean_strain_in_plane_percent": -1.26, "strain_along_growth_axis_percent": 0.61, "mean_tensile_stress_in_plane_GPa": -5.9, "mean_bond_lengths_A": {"Ga–N": 1.934}, "band_gap_eV": {"HSE06": 3.29, "HSE06 with spin–orbit coupling": 3.288}, "HSE06_valleys_above_conduction_edge_eV": {"Γ": [0.0], "U": [2.07, 2.07, 2.07], "K": [2.85], "M": [3.24, 3.24, 3.24]}, "r2SCAN_splitting_of_top_two_valence_bands_eV": 0.005, "structure_before_relaxing": {"cell_A": [[3.142, 0.0, 0.0], [-1.571, 2.721, 0.0], [0.0, 0.0, 5.22]], "symbols": ["Ga", "N", "Ga", "N"], "positions_A": [[-0.0, 1.814, 1.305], [-0.0, 1.814, 3.263], [1.571, 0.907, 3.915], [1.571, 0.907, 0.653]]}, "structure_after_relaxing": {"cell_A": [[3.142, 0.0, 0.0], [-1.571, 2.721, 0.0], [0.0, 0.0, 5.213]], "symbols": ["Ga", "N", "Ga", "N"], "positions_A": [[0.0, 1.814, 1.307], [-0.0, 1.814, 3.254], [1.571, 0.907, 3.914], [1.571, 0.907, 0.648]]}}, "superlattice_before_relaxing": {"cell_A": [[3.142, 0.0, 0.0], [-1.571, 2.721, 0.0], [0.0, 0.0, 30.436]], "symbols": ["Al", "N", "Al", "N", "Al", "N", "Al", "N", "Al", "N", "Al", "N", "Ga", "N", "Ga", "N", "Ga", "N", "Ga", "N", "Ga", "N", "Ga", "N"], "positions_A": [[-0.0, 1.814, 1.208], [-0.0, 1.814, 3.108], [1.571, 0.907, 3.674], [1.571, 0.907, 0.642], [-0.0, 1.814, 6.141], [-0.0, 1.814, 8.041], [1.571, 0.907, 8.607], [1.571, 0.907, 5.575], [-0.0, 1.814, 11.073], [-0.0, 1.814, 12.974], [1.571, 0.907, 13.54], [1.571, 0.907, 10.507], [0.0, 1.814, 16.106], [0.0, 1.814, 18.052], [1.571, 0.907, 18.712], [1.571, 0.907, 15.446], [0.0, 1.814, 21.318], [0.0, 1.814, 23.265], [1.571, 0.907, 23.925], [1.571, 0.907, 20.659], [0.0, 1.814, 26.531], [0.0, 1.814, 28.478], [1.571, 0.907, 29.137], [1.571, 0.907, 25.871]]}, "superlattice_after_relaxing": {"cell_A": [[3.142, 0.0, 0.0], [-1.571, 2.721, 0.0], [0.0, 0.0, 30.436]], "symbols": ["Al", "N", "Al", "N", "Al", "N", "Al", "N", "Al", "N", "Al", "N", "Ga", "N", "Ga", "N", "Ga", "N", "Ga", "N", "Ga", "N", "Ga", "N"], "positions_A": [[-0.0, 1.814, 1.216], [0.0, 1.814, 3.106], [1.571, 0.907, 3.686], [1.571, 0.907, 0.647], [-0.0, 1.814, 6.154], [0.0, 1.814, 8.042], [1.571, 0.907, 8.621], [1.571, 0.907, 5.574], [-0.0, 1.814, 11.088], [0.0, 1.814, 12.976], [1.571, 0.907, 13.553], [1.571, 0.907, 10.509], [0.0, 1.814, 16.1], [0.0, 1.814, 18.057], [1.571, 0.907, 18.704], [1.571, 0.907, 15.442], [0.0, 1.814, 21.308], [0.0, 1.814, 23.265], [1.571, 0.907, 23.91], [1.571, 0.907, 20.662], [-0.0, 1.814, 26.512], [-0.0, 1.814, 28.47], [1.571, 0.907, 29.119], [1.571, 0.907, 25.867]]}, "run_times": ["r²SCAN+rVV10 relaxation of a strained layer in VASP, 2 runs (4 atoms): 96 to 104 s each on 16 vCPUs (AMD EPYC).", "r²SCAN and HSE06 levels of a strained layer in VASP, 2 runs (4 atoms): 126 to 392 s each on 16 vCPUs (AMD EPYC).", "r²SCAN levels of a strained layer, without and with spin–orbit coupling, in VASP, 2 runs (4 atoms): 39 to 63 s each on 16 vCPUs (AMD EPYC, Intel Xeon).", "r²SCAN relaxation of the superlattice in VASP (24 atoms): 264 s on 16 vCPUs (AMD EPYC)."]}